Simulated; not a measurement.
{"formula": "Mg2NiRh", "space_group": "P4/mmm", "property": "optical response and colour of a metal", "method": {"name": "r²SCAN", "program": "dft", "known_error": "In our tests on 21 metals, its reflectance near 633 nm missed the measured one by 4 percentage points in the median, but by 19 to 28 in copper, TiN and AuAl₂, and in an earlier test by 38 in VN."}, "notes": ["The spectrum is that of independent particles, without local fields or spin–orbit coupling. The free electrons' damping isn't calculated, but taken as 0.1 eV. The transitions between bands are smeared by 0.1 eV, and their lifetimes, which would smooth peaks and dips, are left out.", "A reflectance is a flat surface's at normal incidence, and the colour is that of its mirror reflection in daylight. They and ε are means over polarisations. The film is free-standing and has that mean ε, and the sunlight is AM1.5G. The sphere is far smaller than the wavelength, and a value for a range is a mean over photon energy.", "The lowest plasmon is taken as the first energy at which ε₁ rises through zero with an ε₂ under 2, or under 5 if that zero is sharp. The strongest peak of energy loss can lie far higher. Over 8 eV ε₁ often grazes zero, so the plasmon can be many eV wide, and another zero could have counted. Its energy hasn't been tested against measurement."], "caution": "The crystal's structure or ground state is in some doubt; see the notes after the results.", "structure": {"cell": {"a": 3.077, "c": 6.018}, "sites": [["Mg", "2g", 0, 0, 0.2489], ["Ni", "1c", 0.5, 0.5, 0], ["Rh", "1d", 0.5, 0.5, 0.5]], "relaxed_in": "r²SCAN", "starting_structure": "a calculated one from the Alexandria database"}, "values": {"unscreened_plasma_energy_of_free_electrons_eV": 5.21, "least_unscreened_plasma_energy_over_polarisations_eV": 4.81, "polarisation_of_plasmon_and_onset": "across c", "lowest_plasmon_eV": 14.99, "interband_onset_eV": null, "reflectance_percent": {"450 nm": 53, "550 nm": 62, "633 nm": 64, "650 nm": 64}, "permittivity_at_633_nm": {"ε1": -9.0, "ε2": 16}, "interband_ε2": {"0.5 eV": 45, "0.75 eV": 50, "1 eV": 40, "1.25 eV": 28, "1.5 eV": 21, "2 eV": 15, "3 eV": 7.4, "5 eV": 4.5}, "plasmonic_quality_−ε1/ε2_at_633_nm": 0.57, "colour_CIELAB": {"L*": 83, "a*": -1, "b*": 9, "C*": 9}, "sunlight_absorbed_by_an_opaque_piece_percent": 35, "daylight_through_a_10_nm_film_percent": 32, "width_of_hyperbolic_range_eV": 0.0, "absorption_of_a_small_sphere_in_water_um2_per_um3": {"400 to 700 nm": 25, "700 to 1350 nm": 4.8}, "mean_interband_ε2_from_800_to_2500_nm": 37}, "ground_state": {"method": "r²SCAN", "program": "dft", "energy_above_hull_meV_per_atom": 41, "magnetic_order": "none"}, "notes_on_the_results": {"notes": ["The free electrons' plasma energy is 5.21 eV (5.4 across c and 4.8 along c). The plasmon is given for light polarised across c, where the crystal conducts best. That polarisation's ε₁ first rises through zero at 3.21 eV, but with an ε₂ of 7.7 that is too damped to count as a plasmon. The lowest zero that is sharp, or has little loss, is the plasmon at 14.99 eV.", "Up to 8 eV, the mean ε₂ of the transitions between bands has a local peak of 9.5 at 3.6 eV. For light polarised across c, the ε₂ of the transitions between bands is already over 1 at 0.3 eV, the lowest energy that is looked at, so no onset is given. A clear window, in which it stays under 1 just above the plasmon, is looked for only where the plasmon lies under 5 eV.", "At 633 nm, depending on the polarisation, it reflects 64% across c and 62% along c, a contrast of 2 points.", "The absorption of a small sphere of it in water has no strong, clear peak between 0.5 and 5 eV, but rises to 119 μm² per μm³ by 5 eV. The sphere's plasmon needs ε₁ near −3.5 and a small ε₂.", "From 3.88 eV to 4.15 eV, ε₁ is negative for one polarisation and positive for another, and that is the widest of several such stretches. But to count as hyperbolic it has to be larger in size than ε₂ in both, and no such range is 0.05 eV wide. Within that stretch it comes nearest at 4.00 eV, where ε is −2.7 + 8.2i across c and 2.0 + 8.3i along c.", "The remaining notes are on the crystal's structure and ground state.", "Another structure of this formula, one from the Materials Project in space group Fm-3m, lies 20 meV per atom below the crystal."]}, "run_times": {"this_property": ["r²SCAN single point with independent-particle optics (4 atoms, 980 k-points, 245-point k-mesh for the optics, 57 bands, k·p interpolation between the k-points): 45 s on 4 vCPUs (Intel Xeon)."]}}